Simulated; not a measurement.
{"formula": "LiNiScF6", "space_group": "P4_2nm", "property": "effective masses", "method": {"name": "r²SCAN+U without spin–orbit coupling or phonons, as the bare bands' conductivity masses, averaged over each edge's carriers at 300 K", "program": "The DFT code and BoltzTraP2 26.3.1"}, "notes": ["A carrier's mass is the harmonic mean over directions.", "The distance to the next band is the least at one k-point, among the states within 0.1 eV of the edge.", "A density-of-states mass is that of one band with both spins which would hold as many carriers.", "The moments are held in their order, which a real crystal may have lost at 300 K. Another order, even of nearly the same energy, can halve or double a heavy mass.", "Values are capped at 50 mₑ. A heavier mass is only rough, and the interpolation's noise can make it far too light.", "These masses can depend strongly on the U, and with the same U two codes differed by a quarter in one of our tests. Real carriers in such a crystal may hop as small polarons, which are left out.", "The remaining notes are on the crystal's structure and ground state.", "In our tests on five chlorides and bromides, the gap in r²SCAN with a U was up to 1.5 eV too narrow. We have tested no fluoride, whose gap may be several eV too narrow.", "r²SCAN+U can choose the wrong magnetic order, or give one to a crystal that really has none."], "caution": "Some of these results are doubtful; see the notes after them.", "structure": {"cell": {"a": 4.715, "c": 9.242}, "sites": [["Li", "2a", 0, 0, 0], ["Ni", "2a", 0, 0, 0.3304], ["Sc", "2a", 0, 0, 0.6654], ["F", "4c", 0.1964, 0.1964, 0.4977], ["F", "4c", 0.1971, 0.1971, 0.1667], ["F", "4c", 0.2001, 0.2001, 0.8289]], "relaxed_in": "r²SCAN+U (U = 2.4 eV on Ni)", "starting_structure": "a calculated one from the Alexandria database"}, "values": {"electron_mass_mₑ": 6.7, "electron_masses_by_direction_mₑ": {"in the ab plane": 5.6, "along c": 11}, "electron_density_of_states_mass_mₑ": 3.9, "effective_density_of_conduction_states_at_300_K_per_cm3": 1.9e+20, "conduction_bottom_at": "Γ", "distance_to_the_next_conduction_band_of_its_spin_eV": 0.0, "distance_to_the_conduction_bottom_of_the_other_spin_eV": 0.8, "hole_mass_mₑ": 31, "hole_masses_by_direction_mₑ": {"in the ab plane": 23, "along c": "over 50"}, "hole_density_of_states_mass_mₑ": 18, "effective_density_of_valence_states_at_300_K_per_cm3": 1.8e+21, "valence_top_at": "A", "distance_to_the_next_valence_band_of_its_spin_eV": 0.0, "distance_to_the_valence_top_of_the_other_spin_eV": 0.2}, "ground_state": {"method": "r²SCAN+U", "program": "dft", "energy_above_hull_meV_per_atom": 9, "magnetic_order": "ferromagnetic", "kind_of_order_is_decided_in_this_method": false}, "notes_on_the_results": {"notes": ["Holes, whose edge lies at A: 22.9 mₑ in the ab plane and 110 along c, with a harmonic mean of 31.1. Their density-of-states mass, that of one band with both spins which would hold as many carriers as all their valleys do, is 17.5 mₑ. At the edge's own wavevector, the next band of its spin lies 0.01 eV lower. Among the states within 0.1 eV of the edge, that vertical distance falls to zero. The other spin's edge lies about 0.20 eV lower.", "The remaining notes are on the crystal's structure and ground state.", "The magnetic order is undecided, since the lowest states are too close to rank with confidence.", "The gap depends on the order: in r²SCAN+U and on the same k-points, another state, with opposed spins and no net moment, has a gap that is 0.16 eV wider."], "on_the_method": {"known_error": "We have no test on magnets or on bands as narrow as its electrons' and holes', whose masses depend strongly on the functional and the U, and whose real carriers often hop as small polarons."}}, "run_times": {"this_property": ["r²SCAN+U single point with band energies, 5 runs (18 atoms, 192 k-points, spin-polarised): from 17 s (bands at 8 k-points) to 90 s (bands at 320 k-points) on 16 vCPUs (Intel Xeon), summing to 5.0 min.", "BoltzTraP2, band interpolation and Boltzmann transport (18 atoms, 14 bands, 186 irreducible k-points): 7 s on 4 vCPUs (AMD EPYC).", "Together these used 80 vCPU-minutes."]}}